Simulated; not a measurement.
{"formula": "Rh8Pt", "space_group": "I4/mmm", "property": "relaxed structure and formation energy", "method": {"name": "r²SCAN", "program": "dft", "known_error": "On alloys and other crystals with few anions or none in our tests, it missed measured formation enthalpies by 0.05 eV per atom and volumes by 1.5% on average. Its competing phases and elements may have used any of our builds. Put on one zero, their energies agreed within 0.13 meV per atom in nine of ten, but about one magnetic run in fifty ended in another state."}, "notes": ["A learned potential took the relaxation's first steps, and DFT finished it. No distortion of lower symmetry was looked for, except any that an order of spins or orbitals brings, so the crystal may be unstable against one.", "The values with spin–orbit coupling rest on a further run, with no atom moved. All the others leave it out.", "The hull is built from a list of measured and predicted phases of these elements, in the same method. Most of those were relaxed by a learned potential and then loosely by DFT, which in a few left the potential's cell as it was.", "In our tests the cohesive energies of 22 transition metals missed by 0.4 eV per atom on average, and a compound carries its elements' errors in proportion.", "The states at the Fermi level are averaged over about 0.1 eV.", "A label such as Rh1 counts that element's sites, in the structure's order.", "The formation energy is relative to fcc Rh and fcc Pt.", "Our list of phases has no other structure of this formula, so none was compared."], "structure": {"cell": {"a": 8.094, "c": 3.816}, "sites": [["Rh", "8h", 0.3312, 0.3312, 0], ["Rh", "8i", 0.3357, 0, 0], ["Pt", "2a", 0, 0, 0]], "relaxed_in": "r²SCAN", "before_relaxation": {"source": "a calculated one from the Alexandria database", "space_group": "I4/mmm", "cell": {"a": 8.189, "c": 3.843}, "sites": [["Rh", "8h", 0.3315, 0.3315, 0], ["Rh", "8i", 0.3352, 0, 0], ["Pt", "2a", 0, 0, 0]]}}, "values": {"formation_energy_eV_per_atom": -0.012, "energy_above_hull_meV_per_atom": 0, "cohesive_energy_eV_per_atom": 5.48, "band_gap_eV": 0.0, "states_at_fermi_level_per_eV_per_atom": 1.32, "unenhanced_sommerfeld_coefficient_mJ_per_K2_per_mol_of_atoms": 3.12, "density_g_per_cm3": 13.53, "volume_Å3_per_atom": 13.89, "magnetic_order": "none", "formation_energy_with_spin_orbit_eV_per_atom": -0.014, "band_gap_with_spin_orbit_eV": 0.0, "states_at_fermi_level_with_spin_orbit_per_eV_per_atom": 1.3, "dimensions_of_bonding": 3, "is_polar": false, "nearest_neighbours_Å": {"Rh–Rh": 2.66, "Rh–Pt": 2.72}, "neighbours": {"Rh1": "10 Rh at 2.66 to 2.73 Å and 2 Pt at 2.72 Å [cuboctahedron]", "Rh2": "11 Rh (1 at 2.66, 6 at 2.68 and 4 at 2.71 Å) and 1 Pt at 2.72 Å [cuboctahedron]", "Pt": "12 Rh at 2.72 Å [cuboctahedron]"}, "shortest_distances_of_other_pairs_Å": {"Pt–Pt": 3.82}, "lowest_mixture_of_other_formulas": [{"formula": "Rh6Pt", "space_group": "C2/m", "share_of_atoms": 0.778, "formation_energy_eV_per_atom": -0.014, "structure_is_by_analogy": true}, {"formula": "Rh", "share_of_atoms": 0.222}], "energy_above_that_mixture_meV_per_atom": -1}, "notes_on_the_results": {"notes": ["The relaxed crystal is itself among the listed phases, one from Alexandria.", "No lower state came from starting with parallel or opposed spins."]}, "run_times": {"relaxation_and_ground_state": ["The learned potential PET-MAD, first guess at the structure, which DFT may not use (9 atoms): 12 s on 4 vCPUs (AMD EPYC).", "r²SCAN single point, 14 runs: from 9 s (9 atoms, 320 k-points, light settings) to 33 s (18 atoms, 160 k-points, spin-polarised, light settings) on 4 vCPUs (AMD EPYC), summing to 4.1 min.", "r²SCAN single point, 4 runs (spin-polarised, light settings): from 11 s to 18 s (both of those: 9 atoms, 320 k-points) on 16 vCPUs (AMD EPYC), summing to 60 s.", "r²SCAN relaxation (9 atoms, 320 k-points, 5 steps): 17 s on 4 vCPUs (AMD EPYC).", "r²SCAN single point with band energies (9 atoms, 360 k-points, bands at 159 k-points): 24 s on 4 vCPUs (AMD EPYC).", "r²SCAN single point with density of states (9 atoms, 192 k-points, 1,536-point k-mesh for the density of states): 19 s on 4 vCPUs (AMD EPYC).", "r²SCAN+SOC single point with density of states (9 atoms, 192 k-points, 1,536-point k-mesh for the density of states): 22 s on 16 vCPUs (AMD EPYC).", "Together these used 43 vCPU-minutes."]}}